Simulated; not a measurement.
{"formula": "C18H30Ag6N4O18S2", "space_group": "P-1", "property": "band gap under pressure", "method": {"name": "r²SCAN+rVV10, from cells of slightly less and more volume with the shape and atoms relaxed, at 0 K", "program": "dft", "known_error": "In our tests of r²SCAN on nine mostly stiff crystals without moments, the gap's dE/d ln V was on average 1.0 eV from the measured one and its dE/dP 7 meV per GPa, though a soft crystal's error per GPa can be many times that."}, "notes": ["The remaining notes are on the crystal's structure and ground state.", "r²SCAN+rVV10 puts Cu's and Ag's filled d levels too high, so such a compound's gap is typically 0.6 to 1.1 eV too narrow, and can close."], "caution": "The crystal's structure or ground state is in some doubt; see the notes after the results.", "values": {"gap_slope_with_pressure_meV_per_GPa": -174, "gap_slope_with_log_volume_eV": 3.92, "least_direct_gap_slope_with_log_volume_eV": 3.55, "hydrostatic_bulk_modulus_GPa": 22.5}, "structure": {"cell": {"a": 7.446, "b": 8.025, "c": 13.763, "alpha": 78.46, "beta": 73.64, "gamma": 71.24}, "sites": [["Ag", "1a", 0, 0, 0], ["Ag", "1f", 0.5, 0, 0.5], ["Ag", "2i", 0.044, 0.3315, 0.9159], ["Ag", "2i", 0.2442, 0.1223, 0.6761], ["C", "2i", 0.1716, 0.8541, 0.3183], ["C", "2i", 0.272, 0.4522, 0.4967], ["C", "2i", 0.3291, 0.3811, 0.4063], ["C", "2i", 0.3357, 0.8843, 0.3519], ["C", "2i", 0.3436, 0.7198, 0.0809], ["C", "2i", 0.3508, 0.5788, 0.6253], ["C", "2i", 0.4029, 0.508, 0.531], ["C", "2i", 0.4519, 0.3524, 0.9012], ["C", "2i", 0.4816, 0.634, 0.6551], ["O", "2i", 0.0179, 0.2465, 0.3433], ["O", "2i", 0.0623, 0.4388, 0.7176], ["O", "2i", 0.1233, 0.641, 0.8051], ["O", "2i", 0.2331, 0.9108, 0.8391], ["O", "2i", 0.2574, 0.6021, 0.0878], ["O", "2i", 0.2745, 0.8828, 0.0626], ["O", "2i", 0.3014, 0.9204, 0.4413], ["O", "2i", 0.3827, 0.2461, 0.1485], ["O", "2i", 0.4939, 0.8702, 0.2852], ["N", "2i", 0.0172, 0.1116, 0.6081], ["N", "2i", 0.3387, 0.2236, 0.9332], ["H", "2i", 0.0072, 0.1937, 0.5419], ["H", "2i", 0.052, 0.987, 0.5888], ["H", "2i", 0.1258, 0.4645, 0.5433], ["H", "2i", 0.1566, 0.9393, 0.2468], ["H", "2i", 0.1878, 0.8153, 0.8285], ["H", "2i", 0.2159, 0.7175, 0.301], ["H", "2i", 0.2278, 0.3383, 0.3808], ["H", "2i", 0.2861, 0.2172, 0.2077], ["H", "2i", 0.3681, 0.8558, 0.846], ["H", "2i", 0.3376, 0.3755, 0.1318], ["H", "2i", 0.3413, 0.1704, 1.0067], ["H", "2i", 0.375, 0.4697, 0.9404], ["H", "2i", 0.4052, 0.1225, 0.8894], ["H", "2i", 0.441, 0.6878, 0.7266], ["H", "2i", 0.4648, 0.3948, 0.8197], ["S", "2i", 0.1123, 0.6048, 0.7068]], "relaxed_in": "r²SCAN+rVV10", "starting_structure": "a measured one from the Crystallography Open Database"}, "ground_state": {"method": "r²SCAN+rVV10", "program": "dft", "energy_above_hull_meV_per_atom": 190, "band_gap_eV": 1.97, "magnetic_order": "none"}, "notes_on_the_results": {"notes": ["With 2% less and more volume (steps of 0.02 in ln V), and the shape and atoms relaxed, the pressure changes by +0.48 and −0.42 GPa, which is a bulk modulus of 22.5 GPa. Each 1% of volume changes a by 0.10%, b by 0.41% and c by 0.44%, and the angles too.", "The r²SCAN+rVV10 gap changes by −78 meV when squeezed and by +79 meV when stretched, so dE/d ln V is 3.92 eV and dE/dP is −174.1 meV per GPa.", "The least direct gap changes by −70 meV when squeezed and by +72 meV when stretched, so its dE/d ln V is 3.55 eV and its dE/dP is −157.9 meV per GPa.", "The remaining notes are on the crystal's structure and ground state.", "Its volume ends 5% smaller than in the measured structure from which it began."]}, "run_times": {"this_property": ["r²SCAN+rVV10 relaxation in a fixed cell, 11 runs (78 atoms, 75 k-points): from 59 s (1 step) to 4.5 min (11 steps) on 16 vCPUs (Intel Xeon), summing to 34 min.", "r²SCAN+rVV10 single point with band energies, 3 runs (78 atoms, 18 k-points, bands at 38 k-points): 27 to 68 s each on 16 vCPUs (Intel Xeon), summing to 2.4 min.", "Together these used 9.6 vCPU-hours."]}}